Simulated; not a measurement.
{"formula": "C7H6BNO2", "space_group": "Fdd2", "property": "refractive index and optical absorption", "method": {"name": "r²SCAN+rVV10 by independent particles, moved to HSE06's gap, without excitons, local fields, phonons or spin–orbit coupling", "program": "dft", "known_error": "In our tests on three crystals of molecules or rare-gas atoms the refractive index was 6 to 9% too high, partly because their relaxed cells are denser than the measured ones."}, "notes": ["Local fields, which are strong in a molecule or a molecular ion, would lower the index most along its bonds, and can halve the birefringence, though they hardly changed a carbonate's.", "The onsets rest on HSE06's gap, which is too narrow in such crystals, and leave out excitons, which lower a real edge and so take back much of that error, or reverse it. In our two tests, that gap lay 0.3 and 0.4 eV above the measured edge of absorption.", "The remaining notes are on the crystal's structure and ground state.", "In a crystal of molecules, the gap in r²SCAN+rVV10 was typically 35 to 45% narrower than by G₀W₀ in our tests."], "values": {"refractive_index_at_long_wavelengths": 1.82, "electronic_permittivity": 3.32, "refractive_index_at_589_nm": 1.88, "refractive_index_at_589_nm_by_polarisation": {"along a": 1.73, "along b": 2.13, "along c": 1.77}, "birefringence_at_long_wavelengths": 0.337, "birefringence_at_589_nm": 0.4, "abbe_number": 18, "onset_of_direct_absorption_at_1_per_μm_eV": 4.52, "onset_above_band_gap_eV": 0.02, "onset_of_direct_absorption_at_10_per_μm_eV": 4.52, "direct_absorption_at_589_nm_per_μm": 0, "efficiency_of_an_ideal_solar_cell_0.5_μm_thick_by_direct_absorption_percent": 0.0}, "structure": {"cell": {"a": 11.129, "b": 30.007, "c": 7.719}, "sites": [["C", "16b", 0.0186, 0.1426, 0], ["C", "16b", 0.0343, 0.0625, 0.9729], ["C", "16b", 0.0511, 0.4429, 0.6042], ["C", "16b", 0.0688, 0.105, 0.922], ["C", "16b", 0.0666, 0.3634, 0.6321], ["C", "16b", 0.1012, 0.4061, 0.6846], ["C", "16b", 0.1166, 0.3242, 0.7121], ["H", "16b", 0.0743, 0.0336, 0.9109], ["H", "16b", 0.0788, 0.4759, 0.6451], ["H", "16b", 0.0656, 0.0772, 0.5627], ["H", "16b", 0.0852, 0.1607, 0.5395], ["H", "16b", 0.1172, 0.234, 0.7782], ["H", "16b", 0.1354, 0.1094, 0.8208], ["B", "16b", 0.0461, 0.1912, 0.9498], ["O", "16b", 0.0097, 0.2747, 0.5436], ["O", "16b", 0.1195, 0.2023, 0.8185], ["N", "16b", 0.0919, 0.2834, 0.6762]], "relaxed_in": "r²SCAN+rVV10", "starting_structure": "a measured one from the Crystallography Open Database"}, "ground_state": {"method": "r²SCAN+rVV10", "program": "dft", "energy_above_hull_meV_per_atom": 327, "magnetic_order": "none"}, "notes_on_the_results": {"notes": ["Every transition is moved up by 0.79 eV, which makes the least direct gap 4.52 eV, as in HSE06. That is also its band gap, to within 0.02 eV.", "The transition across r²SCAN+rVV10's least direct gap, at Γ, is allowed: its Kane energy 2|p|²/m is 1.73 eV, as a mean over polarisations (0.00 along a, 5.2 along b and 0.01 along c). That is summed over the 3 transitions within about 0.03 eV of the lowest.", "The polarisations' onsets lie close together: their spread, from where one reaches 1 per μm to where all do, is 0.04 eV.", "Up to 12 eV, the mean ε₂, smoothed by 0.1 eV, has 6 peaks, of which the lowest in energy and the most prominent are 8.1 at 4.7 eV, 6.0 at 5.3 eV, 5.1 at 5.9 eV and 2.1 at 6.7 eV.", "The remaining notes are on the crystal's structure and ground state.", "Its volume ends 7% smaller than in the measured structure from which it began. The calculation leaves out thermal and zero-point expansion."]}, "run_times": {"this_property": ["HSE06 single point with band energies (68 atoms, 9 k-points, bands at 5 k-points): 66 s on 16 vCPUs (Intel Xeon).", "r²SCAN+rVV10 single point with independent-particle optics (68 atoms, 24 k-points, 12-point k-mesh for the optics, 267 bands, k·p interpolation between the k-points): 52 s on 16 vCPUs (Intel Xeon).", "r²SCAN+rVV10 single point with independent-particle optics (68 atoms, 24 k-points, 1 k-point for the optics, 101 empty bands): 61 s on 16 vCPUs (Intel Xeon).", "Together these used 48 vCPU-minutes."]}}